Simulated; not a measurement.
{"property": "core-level binding energies and their shifts (XPS)", "surface": "Ru(0001), with a quarter layer of O in hcp hollows (2×2)", "species": "SiHMe3 (trimethylsilane), after a reaction on the surface. It is split into C3H9Si (bonded to the surface's O) and H (bonded to the surface's Ru). Within the adsorbate 1 Si–H bond opened.", "structure_from": "r²SCAN+rVV10 in our DFT code relaxed it, after a search with a learned potential. That search was for the whole adsorbate and met this product on the way, so other products may lie lower, and the barrier to it wasn't calculated. In that functional it lies at -2.08 eV from the clean slab and the free adsorbate.", "series": ["Core levels of the products of the adsorption of trimethylsilyl compounds, Me3SiX, on Ru(0001), with a quarter layer of O in hcp hollows (2×2), changing the group X", "Core levels of the products of the adsorption of the methylsilanes on Ru(0001), with a quarter layer of O in hcp hollows (2×2), changing the number of methyl groups", "Core levels of the products of the adsorption of SiHMe3 on metals with adsorbed O, changing the metal, with its usual cover of O", "Core levels of the products of the adsorption of SiHMe3 on the metals, nitrides and oxides that meet in selective deposition, changing the surface", "Core levels of the products of the adsorption of SiHMe3 on Ru(0001), changing how the surface is ended"], "slab": "The slab was cut from the bulk crystal, with 4 atomic layers. The lowest 2 are held at the bulk's places. Here its cell has 64 Ru, 4 O, Si, 10 H and 3 C in all, on 1.01 nm², which makes 0.99 of the added species per nm².", "definition": "A binding energy is the energy that takes one electron out of that atom's core shell, with the other electrons relaxed and the nuclei held, as in the main line of an X-ray photoelectron spectrum (XPS). It counts from the Fermi level. For a shift from a gas, the clean face's work function is added. A shift is this line less the other, so that a positive one is a higher binding energy. Its initial-state part is the change in the depth of the shell's Kohn–Sham level without a hole, and its final-state part is the rest, which is negative where the hole is better screened. Satellites, multiplets and vibrations are left out.", "method": "Plane-wave PAW DFT in VASP 6.6.1, in r²SCAN, RPBE and PBEsol, all on that one structure, with a cutoff of 450 eV, real-space projectors, Gaussian smearing of 0.15 eV, a shifted 3×3 mesh, and the Coulomb kernel cut off across the vacuum. The PAW files are Ru, O, Si_GW, H and C. Each energy is the difference of two self-consistent total energies, with and without the hole (ΔSCF). The hole is spherical and has no spin, and the rest of the core is frozen. The runs have no spin. The electron goes to the Fermi level. Our own classical correction, for a charge and its mirror image with the calculated dipole, takes out the repulsion of the hole's periodic images. Charges are Bader's, from critic2, and count the hole's own. They're only a rough guide to a shift, since a hole makes its atom's basin swell, and the border between two atoms of one element moves easily. So a species' gain of Bader electrons overstates what the hole draws from the slab, most of all where its atom is bonded to the surface. A bond here is a distance within about 0.4 Å of the sum of two covalent radii. For H that is 0.3 Å, so a line's fragment may be named without an H that bridges to the surface.", "scale": "The calculation gives only differences, so each functional is made to match one measured line of each element, which no shift depends on: Si 2p3/2 at 107.1 eV in SiH4 gas (our estimate from the 107.3 eV that Ozaki et al., 2016 give for Si 2p, which we take for the doublet's centre); C 1s at 290.84 eV in CH4 gas (as given by Wang and Chong, 2025); O 1s at 539.9 eV in H2O gas (as given by Ozaki et al., 2016); Ru 3d5/2 at 280 eV from the Fermi level in ruthenium (as given by the X-Ray Data Booklet).", "known_errors": "Our lab check was on faces of metals, clean and with atoms or small molecules. r²SCAN missed 19 measured shifts of the substrate's own top atoms by 0.07 eV on average, or 20% of their mean size (RPBE by 0.06 eV and PBEsol by 0.06 eV), and by 0.1 at most, and had the right sign in 15 of the 15 of 0.2 eV or more. It missed 34 binding energies by 0.20 eV on average, or 0.05% (RPBE by 0.26 eV and PBEsol by 0.27 eV), and by 0.7 at most. In a change of those from one species or surface to another it missed by 0.29 eV, or 23% of the changes' mean size. That met our own marks. It had no case like this one, with such a species on this sort of substrate, so these values' errors may be larger. On the molecules by which we chose the PAW files, r²SCAN's shifts differed on average from those of all-electron PySCF, whose whole core relaxes, by 0.18 eV for Si (7%; 6 molecules; 0.11 eV in the final-state part alone), 0.05 eV for C (1%; 10 molecules; 0.03 eV in the final-state part alone), 0.03 eV for O (2%; 8 molecules; 0.05 eV in the final-state part alone) and 0.34 eV for Ru (5%; 3 molecules; 0.07 eV in the final-state part alone). In tests on Al, Cu or Ru, a line moved by 0.02 eV on average and 0.07 at most with the holes twice as far apart, at the same coverage (6 holes, in PBEsol); by 0.01 eV on average and 0.02 at most with a finer k-mesh (6 holes, in PBEsol); by 0.04 eV on average and 0.14 at most with a cutoff of 600 eV and exact projectors (6 holes, in r²SCAN). At the top of a tall species the holes' distance moved one by 0.11 eV. No thicker slab of a metal was tested. No shift of a surface species from a free molecule was checked against measurements, and such a one also has the error of the face's vacuum level. The lines are for this coverage, and include the field of the species in the other cells. In three PBEsol tests outside metals, a quarter of the coverage moved a line by 0.14 to 0.37 eV, or 14 to 27% of the species' change to the vacuum level. A line also depends on its structure: bonds 0.02 Å shorter moved one molecule's Hf 4f by 0.22 eV.", "substrate": {"about": "Its own lines are of a hole in a supercell of 96 atoms of the bulk crystal, at the slab's calculated lattice. The scales' crystals have lattices of their own, so even a pure metal's line can differ a little from the one that sets its scale.", "binding_energy_eV": {"Ru 3d5/2": {"r²SCAN": 279.99, "RPBE": 280.0, "PBEsol": 279.99}}, "clean_face's_work_function_eV": {"r²SCAN": 5.21, "RPBE": 5.02, "PBEsol": 5.3}, "work_function_with_the_species_in_r²SCAN_eV": 4.29}, "lines": [{"line": "Si 2p3/2", "atom": "Si1", "which_is": "Si in C3H9Si, bonded to 3 C, and to O of the surface", "atoms_like_it_with_itself": 1, "bond_lengths_ang": {"C": [1.86, 1.86, 1.86], "surface O": [1.7]}, "height_over_the_clean_face's_outermost_heavy_atom_ang": 1.9, "binding_energy_eV": {"r²SCAN": 100.84, "RPBE": 100.85, "PBEsol": 100.75}, "shifts": [{"from": "free SiHMe3's Si bonded to H and 3 C", "eV": {"r²SCAN": 0.08, "RPBE": -0.05, "PBEsol": 0.06}, "initial-state_part_in_r²SCAN_eV": 1.86, "final-state_part_in_r²SCAN_eV": -1.78}], "in_r²SCAN": {"bader_charge_without_and_with_the_hole_e": [2.88, 2.21], "species'_gain_of_bader_electrons_with_the_hole": 0.38, "correction_for_the_hole's_images_already_included_eV": -0.14}}, {"line": "C 1s", "atom": "C2", "which_is": "C in C3H9Si, bonded to 3 H and Si", "atoms_like_it_with_itself": 3, "bond_lengths_ang": {"H": [1.09, 1.09, 1.09], "Si": [1.86]}, "height_over_the_clean_face's_outermost_heavy_atom_ang": 2.5, "doubt": "With a hole in every cell the work function is under 2 eV, so the species probably draws too many electrons. In one such test, putting the holes twice as far apart cut those by 30%, and the line by 0.11 eV.", "binding_energy_eV": {"r²SCAN": 284.15, "RPBE": 284.23, "PBEsol": 284.1}, "shifts": [{"from": "free SiHMe3's C bonded to 3 H and Si", "eV": {"r²SCAN": -0.56, "RPBE": -0.65, "PBEsol": -0.58}, "initial-state_part_in_r²SCAN_eV": 1.11, "final-state_part_in_r²SCAN_eV": -1.67}], "in_r²SCAN": {"bader_charge_without_and_with_the_hole_e": [-0.81, -1.42], "species'_gain_of_bader_electrons_with_the_hole": 0.23, "correction_for_the_hole's_images_already_included_eV": -0.2}}, {"line": "O 1s", "atom": "O3", "which_is": "surface O bonded to 3 Ru, and to Si of the species", "atoms_like_it_with_itself": 1, "bond_lengths_ang": {"Ru": [2.12, 2.13, 2.15], "species Si": [1.7]}, "height_over_the_clean_face's_outermost_heavy_atom_ang": 0.2, "binding_energy_eV": {"r²SCAN": 531.22, "RPBE": 531.24, "PBEsol": 531.44}, "in_r²SCAN": {"bader_charge_without_and_with_the_hole_e": [-1.3, -0.87], "correction_for_the_hole's_images_already_included_eV": -0.02}}, {"line": "Ru 3d5/2", "atom": "Ru4", "which_is": "surface Ru bonded to H, O and 9 Ru", "atoms_like_it_with_itself": 3, "bond_lengths_ang": {"H": [1.89], "O": [2.0], "Ru": "2.58 to 2.83"}, "height_over_the_clean_face's_outermost_heavy_atom_ang": -1.1, "binding_energy_eV": {"r²SCAN": 280.07, "RPBE": 280.05, "PBEsol": 280.05}, "shifts": [{"from": "the substrate's own line", "eV": {"r²SCAN": 0.07, "RPBE": 0.06, "PBEsol": 0.06}, "initial-state_part_in_r²SCAN_eV": 0.16, "final-state_part_in_r²SCAN_eV": -0.09}], "in_r²SCAN": {"bader_charge_without_and_with_the_hole_e": [0.28, -0.04], "range_of_the_like_atoms'_initial-state_shifts_from_this_one_eV": [-0.17, 0.01], "correction_for_the_hole's_images_already_included_eV": 0.0}}], "agreement_of_the_functionals": {"shifts_whose_sign_they_agree_on": 1, "shifts_whose_sign_they_disagree_on": 0, "other_shifts_within_0.1_eV_of_zero_in_one_or_more": 2, "their_mean_span": "0.08 eV, or 33% of the shifts' mean size"}, "clean_face's_top_atoms'_binding_energies_in_r²SCAN_eV": ["O bonded to 3 Ru, 0.0 Å deep: 530.12", "Ru bonded to O and 9 Ru, 1.1 Å deep: 280.10", "Ru bonded to 9 Ru, 1.2 Å deep: 279.49", "Ru bonded to 12 Ru, 3.2 Å deep: 280.20"], "structure": {"about": "In Å, with z along the outward normal. The atoms with lines are numbered, and the rest of the species and the slab's nearest atoms follow.", "cell_ang": [[10.788, 0.0, 0.0], [-5.394, 9.343, 0.0], [0.0, 0.0, 22.0]], "atoms": ["Si1 0.00 0.00 0.00", "C2 -1.55 0.88 0.52", "O3 -0.01 0.04 -1.70", "Ru4 1.28 3.96 -3.06", "C 0.00 -1.80 0.46", "H -0.89 -2.30 0.06", "H 0.00 -1.94 1.54", "H 0.88 -2.30 0.05", "H -2.43 0.37 0.13", "H -1.56 1.91 0.15", "H -1.64 0.92 1.61", "C 1.55 0.88 0.51", "H 1.56 1.91 0.14", "H 1.65 0.92 1.60", "H 2.44 0.37 0.12", "H -0.01 3.18 -1.92", "O 2.71 4.79 -1.92", "Ru 1.41 -0.72 -3.08", "Ru -1.43 -0.72 -3.08", "Ru -0.01 1.69 -3.07", "Ru -0.01 4.74 -5.16", "Ru -1.30 3.96 -3.06", "Ru 1.31 2.45 -5.17", "Ru 2.69 4.77 -5.21", "Ru 2.68 1.64 -3.17", "Ru -0.02 6.34 -3.16", "Ru 2.68 6.41 -3.07", "Ru 4.12 3.94 -3.06", "Ru -0.01 -3.00 -3.17", "Ru -2.71 1.64 -3.17", "O -2.72 4.79 -1.93", "Ru -0.01 0.09 -5.20"]}, "run_times": ["the ground state of a slab in VASP, in PBEsol and then RPBE and then r²SCAN (82 atoms): 1,610 s on 16 vCPUs (AMD EPYC).", "a core hole of a slab in VASP, in PBEsol and then RPBE and then r²SCAN, 4 runs (82 atoms): 1,170 to 2,602 s each on 16 vCPUs (AMD EPYC, Intel Xeon)."]}